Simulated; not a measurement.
{"formula": "Zn2GeSiP4", "space_group": "I-4", "property": "surface energy and band edges", "of": {"face": "(1 1 0)", "terminations": ["ZnGeP2, with ZnSiP2 at 1.91 Å beneath it as cut", "ZnSiP2, with ZnGeP2 at 1.91 Å beneath it as cut"]}, "method": {"name": "r²SCAN on a slab, with HSE06 for the band edges that are marked so", "program": "dft", "known_error": "In our tests on ten faces, ionisation energies were on average 0.4 eV off in HSE06 and 0.8 in r²SCAN, and up to 1.1 and 1.7 too low (MgO), and seven faces' affinities 0.3 and 0.4 eV off on average, and up to 0.9 and 1.2; the surface energy is untested."}, "notes": ["The band edges are the crystal's own, and leave out the face's states in the gap, which either side may hold.", "The cut breaks 4.9 Zn–P (2.36 Å), 2.5 Ge–P (2.33 Å) and 2.5 Si–P (2.26 Å) bonds per nm², for the two new faces together.", "The slab's two sides differ, so its energy and stress are their means, and any pair of numbers is in the order of the terminations.", "The slab is bare and stoichiometric. A learned potential (PET-OMat) chose its cut and starting positions, from which r²SCAN relaxed it, with its middle held. A reconstruction may have been missed.", "The remaining notes are on the crystal's structure and ground state.", "The gap in r²SCAN is typically 20 to 30% too narrow, by our tests."], "values": {"mean_surface_energy_J_per_m2": 0.93, "ionisation_energy_eV": [5.52, 5.58], "electron_affinity_eV": [4.13, 4.19], "ionisation_energy_hse06_eV": [5.78, 5.85], "electron_affinity_hse06_eV": [3.89, 3.96], "empty_surface_states_below_conduction_bottom_eV": 0.51, "mean_tensile_surface_stress_averaged_over_directions_N_per_m": 0.7, "outer_atoms_move_out_from_slab_middle_A": [{"P": {"least": 0.09, "greatest": 0.3}, "Ge": -0.42, "Zn": -0.39}, {"P": {"least": 0.1, "greatest": 0.33}, "Zn": -0.38, "Si": -0.44}]}, "structure": {"cell": {"a": 5.413, "c": 10.595}, "sites": [["Zn", "2a", 0, 0, 0], ["Zn", "2c", 0, 0.5, 0.25], ["Ge", "2b", 0, 0, 0.5], ["Si", "2d", 0, 0.5, 0.75], ["P", "8g", 0.2395, 0.2563, 0.6277]], "relaxed_in": "r²SCAN", "starting_structure": "a calculated one from the Open Quantum Materials Database", "slab": {"atoms": 40, "thickness_A": 19.1, "surface_cell": {"a": 6.54, "b": 6.54, "gamma": 108.3}}}, "ground_state": {"method": "r²SCAN", "program": "dft", "energy_above_hull_meV_per_atom": 0, "magnetic_order": "none"}, "run_times": {"this_property": ["The learned potential PET-OMat, first guess at the structure, which DFT may not use (8 atoms): 14 s on 4 vCPUs (Intel Xeon).", "The learned potential PET-OMat, screening and relaxations of candidate slabs, 3 runs (at most 128 atoms): from 48 s (1 face) to 4.4 min (14 faces) on 16 vCPUs, summing to 6.5 min.", "r²SCAN single point, 28 runs: from 14 s (24 atoms, 16 k-points, cell with vacuum) to 6.7 min (80 atoms, 54 k-points, cell with vacuum) on 16 vCPUs (AMD EPYC), summing to 30 min.", "r²SCAN single point, 8 runs: from 8 s (8 atoms, 112 k-points) to 35 s (16 atoms, 112 k-points) on 4 vCPUs (AMD EPYC), summing to 2.0 min.", "r²SCAN relaxation in a fixed cell, 9 runs (cell with vacuum): from 17 s (24 atoms, 9 k-points, 6 steps) to 3.8 min (80 atoms, 24 k-points, 7 steps) on 16 vCPUs (AMD EPYC), summing to 13 min.", "r²SCAN single point with band energies, 3 runs (cell with vacuum): from 44 s (40 atoms, 16 k-points, bands at 20 k-points) to 1.9 min (64 atoms, 18 k-points, bands at 22 k-points) on 16 vCPUs (AMD EPYC), summing to 4.1 min.", "r²SCAN single point with band energies, 2 runs (8 atoms, bands at 1 k-point): 6 s (5×5×5 k-mesh) and 6 s (4×4×4 k-mesh) on 4 vCPUs (AMD EPYC).", "HSE06 single point with band energies, 2 runs (8 atoms, 5×5×5 k-mesh): 17 s (bands at 1 k-point) and 19 s (bands at 3 k-points) on 16 vCPUs (AMD EPYC).", "HSE06 single point, 4 runs (cell with vacuum): from 1.7 min (24 atoms, 4 k-points) to 35 min (48 atoms, 8 k-points) on 16 vCPUs (AMD EPYC), summing to 74 min.", "Together these used 34 vCPU-hours.", "These runs were for 6 cuts of its faces together."]}}